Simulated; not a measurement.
{"formula": "HfZrO4", "space_group": "P-4m2", "property": "orbital make-up of the electronic states", "method": {"name": "r²SCAN, with Löwdin's projections of the states", "program": "our DFT code", "known_error": "In our tests on 61 crystals, our DFT code and VASP agreed within 0.05 eV on a centre and 1 point on a share nine times in ten, but another choice of orbitals often changes a share by 10 to 60% of itself, and typically moves a centre by 0.1 eV, or by 0.3 for an early metal's d and 0.7 for a metal's p."}, "notes": ["Our DFT code projects the states on free atoms' orbitals, made orthogonal by Löwdin's method, and our own script averages over energy, so counts and shares are approximate.", "A shell's centre is the mean energy of the middle 80% of its filled states, over all its element's atoms, and its marks are the means around their 10% and 90% points. Its count includes its share of the bonds, so a formally empty shell has one too.", "What a shell has below the lowest energy that is counted, as in the 2s bands of N, O and F, is left out, so its count can be short.", "Energies are from the valence-band top, and states are counted down to −12 eV. A shell may have gaps between its marks, so its centre is a mean and needn't be a level. Weight in a distant band can pull a mark far out, and the centre too.", "The shares of the highest filled and the lowest empty state are means over any states that are degenerate with them. Those within 0.3 eV can differ, since a flatter band nearby can outweigh that state.", "The rest of the states lies in shells that aren't named, such as most elements' outer s, or in no orbital, as between the atoms. Most metals' empty p shells aren't projected on, so their neighbours' counts and shares take in part of that weight.", "These states are calculated without spin–orbit coupling, which would split Hf 5d.", "The remaining notes are on the crystal's structure and ground state.", "The gap in r²SCAN is typically 20 to 30% too narrow, by our tests."], "values": {"filled_shells": {"Hf 5d": {"electrons_per_atom": 1.6, "centre_eV": -3.18, "lower_mark_eV": -4.5, "upper_mark_eV": -1.0}, "Zr 4d": {"electrons_per_atom": 1.7, "centre_eV": -3.11, "lower_mark_eV": -4.5, "upper_mark_eV": -0.9}, "O 2p": {"electrons_per_atom": 4.9, "centre_eV": -2.14, "lower_mark_eV": -4.2, "upper_mark_eV": -0.4}}, "shares_within_0.3_eV_of_the_valence_band_top_percent": {"O 2p": 95, "Zr 4d": 2, "Hf 5d": 1, "the rest": 2}, "shares_within_0.3_eV_of_the_conduction_band_bottom_percent": {"Zr 4d": 84, "Hf 5d": 10, "O 2p": 4, "the rest": 2}, "shares_of_the_highest_filled_state_percent": {"O 2p": 98, "the rest": 1}, "shares_of_the_lowest_empty_state_percent": {"Zr 4d": 75, "Hf 5d": 24}}, "structure": {"cell": {"a": 3.589, "c": 5.215}, "sites": [["Hf", "1a", 0, 0, 0], ["Zr", "1c", 0.5, 0.5, 0.5], ["O", "2g", 0, 0.5, 0.1951], ["O", "2g", 0, 0.5, 0.6979]], "relaxed_in": "r²SCAN", "starting_structure": "an ordered model of a disordered alloy, made by putting other elements into a structure from the Materials Project or the Crystallography Open Database and relaxing it with the learned potential PET-OMat"}, "ground_state": {"method": "r²SCAN", "program": "our DFT code", "energy_above_hull_meV_per_atom": 38, "magnetic_order": "none"}, "run_times": {"this_property": ["Our DFT code, r²SCAN single point with density of states (6 atoms, 245 k-points, 2,816-point k-mesh for the density of states): 13 s on 4 vCPUs (AMD EPYC)."]}}